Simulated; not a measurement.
{"formula": "ZnInAlTe4", "space_group": "I-4", "property": "effective masses", "method": {"name": "r²SCAN+rVV10 without spin–orbit coupling or phonons, as the bare bands' conductivity masses, averaged over each edge's carriers at 300 K", "program": "The DFT code and BoltzTraP2 26.3.1", "known_error": "In our tests against HSE06 with spin–orbit coupling, r²SCAN's mean masses were 8% off for the electrons of 12 semiconductors and 13% off for the holes of nine, which were mostly too light."}, "notes": ["A carrier's mass is the harmonic mean over directions.", "The distance to the next band is the least at one k-point, among the states within 0.1 eV of the edge.", "Spin–orbit coupling on its heavy atoms can change the masses markedly.", "Spin–orbit coupling splits a degenerate valence top, and can make the holes' density-of-states mass lighter.", "Coordinates of k are in the reciprocal axes of the conventional cell.", "The remaining notes are on the crystal's structure and ground state.", "The gap in r²SCAN+rVV10 is typically 20 to 30% too narrow, by our tests.", "With spin–orbit coupling a gap in r²SCAN+rVV10 is usually too narrow, so it needn't be nearer the real one than the gap without."], "values": {"electron_mass_mₑ": 0.33, "electron_masses_by_direction_mₑ": {"in the ab plane": 0.36, "along c": 0.28}, "electron_density_of_states_mass_mₑ": 0.33, "effective_density_of_conduction_states_at_300_K_per_cm3": 4.8e+18, "conduction_bottom_at": "zone-boundary point k = (0, 0, 1)", "distance_to_the_next_conduction_band_eV": 0.87, "hole_mass_mₑ": 0.57, "hole_masses_by_direction_mₑ": {"in the ab plane": 0.54, "along c": 0.62}, "hole_density_of_states_mass_mₑ": 1.3, "effective_density_of_valence_states_at_300_K_per_cm3": 3.5e+19, "valence_top_at": "Γ", "distance_to_the_next_valence_band_eV": 0.0}, "structure": {"cell": {"a": 6.145, "c": 11.891}, "sites": [["Zn", "2a", 0, 0, 0], ["In", "2b", 0, 0, 0.5], ["Al", "2c", 0, 0.5, 0.25], ["Te", "8g", 0.2279, 0.2502, 0.8618]], "relaxed_in": "r²SCAN+rVV10", "starting_structure": "a calculated one, made by putting other elements into a structure from the Materials Project or the Crystallography Open Database and relaxing it with the learned potential PET-OMat"}, "ground_state": {"method": "r²SCAN+rVV10", "program": "dft", "energy_above_hull_meV_per_atom": 0, "magnetic_order": "none"}, "notes_on_the_results": {"notes": ["Two bands meet at the valence top."]}, "run_times": {"this_property": ["r²SCAN+rVV10 single point with band energies (7 atoms, 4×4×4 k-mesh, bands at 39 k-points): 18 s on 4 vCPUs (AMD EPYC).", "r²SCAN+rVV10 single point with band energies, 5 runs (7 atoms, 4×4×4 k-mesh): from 11 s (bands at 268 k-points) to 17 s (bands at 320 k-points) on 16 vCPUs (AMD EPYC), summing to 70 s.", "BoltzTraP2, band interpolation and Boltzmann transport (7 atoms, 4 bands, 805 irreducible k-points): 23 s on 4 vCPUs (Intel Xeon).", "Together these used 21 vCPU-minutes."]}}